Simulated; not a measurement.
{"formula": "CeHf7O16", "space_group": "P-1", "property": "lattice thermal conductivity", "of": {"temperature_K": 300}, "method": {"name": "the phonons' Boltzmann equation with three-phonon, four-phonon and isotope scattering, and wave-like tunnelling between branches, on forces from r²SCAN", "program": "The DFT code, phono3py 4.13 and FourPhonon 1.3, with our own scripts for the force constants", "known_error": "In our test of r²SCAN near 300 K on 44 crystals that are bonded in three dimensions, it lay typically 13% above single crystals' measured values and 50% above polycrystals', and one in ten was off by a factor of 2."}, "notes": ["The conductivity is the ordered model's. Scattering by disorder is left out, so the disordered alloy's may be several times lower, above all where it mixes unlike masses.", "The conductivity is a mean over directions, for the perfect lattice as it is at 0 K, whether or not that survives to this temperature.", "The force constants were fitted to the forces in 142 randomly displaced supercells, with Born charges found by perturbation theory with r²SCAN.", "The strongest bonds set the cubic forces' share, which says little of a loosely held atom.", "The carriers' medians are weighted by the heat that each mode carries, and that of the free path needn't be the product of the other two. These medians follow whichever modes still carry the heat, so more scattering can raise them.", "Branches are counted from the lowest at each wavevector.", "The phonons' mesh has 75 wavevectors, and a listed mode's share of the heat is that of all its equivalent wavevectors together. The modes nearest Γ also stand for the longer waves that the mesh misses, so their shares, and those of the lowest frequencies, depend on the mesh.", "Tunnelling between branches is in the conductivity, and is left out of the shares of the heat and of the medians.", "This cell is nearly made up of copies of a smaller one, whose branches it folds together, so tunnelling's share isn't settled. In our test, on structures that a learned potential relaxed and with its forces, practically pure MgO, Si and AlN in cells of 16 to 64 atoms got 11 to 25% less conductivity than in their own cells, and up to 22% of it counted as tunnelling, against under 1%.", "An element's sites are numbered in the order in which the structure lists them.", "Wavevectors q are in the reciprocal axes of the conventional cell.", "The values leave out spin–orbit coupling.", "The remaining notes are on the crystal's structure and ground state.", "The gap in r²SCAN is typically 20 to 30% too narrow, by our tests."], "structure": {"cell": {"a": 8.584, "b": 8.612, "c": 9.554, "alpha": 110.58, "beta": 107.66, "gamma": 105.43}, "sites": [["Ce", "2i", 0.1283, 0.1184, 0.2786], ["Hf", "2i", 0.1264, 0.6138, 0.7828], ["Hf", "2i", 0.1665, 0.9082, 0.5343], ["Hf", "2i", 0.1692, 0.4147, 0.0368], ["Hf", "2i", 0.3324, 0.5979, 0.4696], ["Hf", "2i", 0.3392, 0.0962, 0.9654], ["Hf", "2i", 0.3753, 0.3843, 0.7178], ["Hf", "2i", 0.3787, 0.8784, 0.215], ["O", "2i", 0.086, 0.6326, 0.3987], ["O", "2i", 0.0994, 0.1407, 0.9066], ["O", "2i", 0.1112, 0.6467, 0.0144], ["O", "2i", 0.1116, 0.1478, 0.5237], ["O", "2i", 0.1328, 0.3654, 0.2395], ["O", "2i", 0.1457, 0.8486, 0.7405], ["O", "2i", 0.2375, 0.4476, 0.8582], ["O", "2i", 0.2383, 0.9346, 0.356], ["O", "2i", 0.2625, 0.5519, 0.6414], ["O", "2i", 0.275, 0.0464, 0.137], ["O", "2i", 0.3675, 0.1541, 0.7632], ["O", "2i", 0.3691, 0.6546, 0.2631], ["O", "2i", 0.3919, 0.8456, 0.9838], ["O", "2i", 0.3981, 0.3623, 0.4954], ["O", "2i", 0.4131, 0.8728, 0.6079], ["O", "2i", 0.4131, 0.3733, 0.1085]], "relaxed_in": "r²SCAN", "starting_structure": "an ordered model of a disordered alloy, made by putting other elements into a structure from the Materials Project or the Crystallography Open Database and relaxing it with the learned potential PET-OMat"}, "values": {"conductivity_W_per_m_K": 5.0, "conductivity_by_axis_W_per_m_K": {"a": 5.4, "b": 5.0, "c": 4.6}, "principal_conductivities_W_per_m_K": [4.3, 5.1, 5.5], "isotopically_pure_conductivity_W_per_m_K": 5.0, "conductivity_in_100_nm_grains_W_per_m_K": 3.8, "conductivity_by_axis_within_one_100_nm_grain_W_per_m_K": {"a": 4.1, "b": 3.9, "c": 3.6}, "frequency_below_which_heat_is_carried_in_100_nm_grains_cm-1": {"50%": 72, "90%": 217}, "percent_of_heat_by_the_lowest_three_branches_in_100_nm_grains": 54, "lattice_thermal_diffusivity_mm2_per_s": 1.9, "isochoric_heat_capacity_MJ_per_m3_K": 2.67, "heat_carriers": {"median_free_path_nm": 30, "median_speed_km_per_s": 2.8, "median_lifetime_ps": 10, "percent_of_heat_capacity_that_carries_half_the_heat": 0.86}, "frequency_below_which_heat_is_carried_cm-1": {"50%": 59, "90%": 175}, "percent_of_heat_by_frequency_cm-1": {"0 to 50": 32, "50 to 100": 44, "100 to 150": 10, "150 to 200": 6, "200 to 250": 2, "250 to 300": 1, "300 to 350": 1, "over 350": 5}, "percent_of_heat_by_branch": {"1": 24, "2": 26, "3": 15, "4": 4, "5": 3, "6": 2, "7 to 144": 28}, "modes_that_carry_the_most_heat": [{"branch": 2, "at": "q = (1/5, 0, 0)", "equivalent_wavevectors": 2, "frequency_cm-1": 30, "speed_km_per_s": 3.5, "lifetime_ps": 43, "percent_of_heat": 3.8}, {"branch": 3, "at": "q = (0, 1/5, 0)", "equivalent_wavevectors": 2, "frequency_cm-1": 56, "speed_km_per_s": 5.9, "lifetime_ps": 12, "percent_of_heat": 2.9}, {"branch": 3, "at": "q = (1/5, 0, 0)", "equivalent_wavevectors": 2, "frequency_cm-1": 53, "speed_km_per_s": 5.7, "lifetime_ps": 12, "percent_of_heat": 2.8}, {"branch": 2, "at": "q = (1/5, 0, −1/3)", "equivalent_wavevectors": 2, "frequency_cm-1": 42, "speed_km_per_s": 3.1, "lifetime_ps": 27, "percent_of_heat": 2.6}, {"branch": 1, "at": "q = (0, 1/5, 0)", "equivalent_wavevectors": 2, "frequency_cm-1": 25, "speed_km_per_s": 3.1, "lifetime_ps": 36, "percent_of_heat": 2.5}, {"branch": 2, "at": "q = (1/5, −1/5, 0)", "equivalent_wavevectors": 2, "frequency_cm-1": 31, "speed_km_per_s": 3.4, "lifetime_ps": 29, "percent_of_heat": 2.4}, {"branch": 1, "at": "q = (1/5, −1/5, 0)", "equivalent_wavevectors": 2, "frequency_cm-1": 29, "speed_km_per_s": 3.1, "lifetime_ps": 31, "percent_of_heat": 2.1}, {"branch": 3, "at": "q = (1/5, 0, −1/3)", "equivalent_wavevectors": 2, "frequency_cm-1": 76, "speed_km_per_s": 5.1, "lifetime_ps": 7.9, "percent_of_heat": 2.0}], "heat_capacity_weighted_anharmonic_linewidth_percent_of_frequency": 1.9, "cubic_forces_at_classical_thermal_displacements_percent_of_harmonic": 12, "four_phonon_percent_of_heat_carrying_phonons_scattering": 7, "tunnelling_percent_of_conductivity": null}, "ground_state": {"method": "r²SCAN", "program": "dft", "energy_above_hull_meV_per_atom": 33, "magnetic_order": "none"}, "notes_on_the_results": {"notes": ["The direction of the lowest principal value lies 24° from the normal to a and b.", "The conductivity would be 7% higher without four-phonon scattering, and unchanged in the relaxation-time approximation.", "Our own correction for the longest sound waves, which phono3py's mesh samples poorly, gives 15% of the conductivity.", "The grains' walls are taken to scatter every phonon. The conductivity in grains includes 0.85 W/(m K) of tunnelling, which was calculated again with the walls' scattering added to the modes' widths. The values by axis within one grain include tunnelling.", "Tunnelling isn't calculated again for the mean values without four-phonon scattering and with one isotope of each element, but is held at 0.85 W/(m K).", "By the fitted force constants, the lowest optical mode at Γ is 71 cm⁻¹, with 79% of its kinetic energy on O (21% on O10 and 15% on O2) and 14% on Hf; and the lowest mode of the waves that double the cell, at q = (1/2, 0, 1/2), is 60 cm⁻¹, with 82% of its kinetic energy on Hf (17% on Hf5 and 15% on Hf2) and 12% on O. A mode can be low because its atoms are heavy, so these shares needn't show which atom is held most loosely.", "A separate calculation of its harmonic spectrum, by frozen waves, found no imaginary mode at its own wavevectors."]}, "run_times": {"this_property": ["Drawing of randomly displaced supercells: 15 s on 4 vCPUs (AMD EPYC).", "r²SCAN single point, 109 runs: from 63 s (144 atoms, 2 k-points) to 18 min (240 atoms, 4 k-points) on 16 vCPUs, summing to 11 h.", "r²SCAN single point, 32 runs: from 7 s (144 atoms, 4 k-points) to 25 s (240 atoms, 4 k-points) on one H100 GPU, summing to 6.7 min.", "r²SCAN single point, 5 runs: from 7.1 min (144 atoms, 2 k-points) to 21 min (240 atoms, 1 k-point) on 4 vCPUs, summing to 62 min.", "r²SCAN DFPT permittivity and Born charges with their ground state (48 atoms, 36 k-points, 4×4×4 k-mesh for the field's response in a reduced basis): 7.3 min on one H100 GPU.", "phono3py and FourPhonon, phonon Boltzmann transport with three-phonon scattering and randomly sampled four-phonon processes, after a fit of force constants to given forces (48 atoms, 75 three-phonon q-points): 2.1 h on 16 vCPUs (AMD EPYC).", "Together these used 209 vCPU-hours and 14 min of an H100."]}}